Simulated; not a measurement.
{"formula": "InOCl", "space_group": "Pmmn", "property": "Seebeck coefficient against doping and temperature", "of": {"carriers": "holes"}, "method": {"name": "Boltzmann equation at a constant relaxation time, on HSE06's bands with spin–orbit coupling, as our own script fitted them to its levels and r²SCAN's", "program": "The DFT code and BoltzTraP2 26.3.1", "known_error": "In our only tests with gaps over 1 eV in r²SCAN, on three oxides and TiCoSb, whose gaps reach 2.2 eV, it fell short of all 14 measured coefficients, typically by a third. Our checks add no k-points between the lines that a note describes, so a value can occasionally be off by several times what they show, above all where many bands cross near an edge, as in a supercell."}, "notes": ["Each mass is that of one parabolic band with as many holes and the same conductivity or Seebeck coefficient.", "While one sign of carrier conducts, the coefficient depends on how the relaxation time changes with energy, and not on its length. The second set of values has scattering in proportion to the density of states, which in doped crystals missed measurements by more, nearly always falling short, and sometimes had the wrong sign.", "Doping only moves the Fermi level in the static crystal's bands, which is crude at 10²¹ per cm³. Phonon drag and polarons are left out, and whether the crystal can be so doped or so heated isn't calculated.", "The remaining notes are on the crystal's structure and ground state.", "The gap in r²SCAN+rVV10 is typically 20 to 30% too narrow, by our tests."], "caution": "Some of these results are doubtful; see the notes after them.", "values": {"net_doping_per_cm3": [1e+18, 1e+19, 1e+20, 1e+21], "seebeck_coefficient_microvolt_per_K": {"300 K": [721, 523, 326, 142], "600 K": [789, 590, 392, 195], "900 K": [822, 624, 426, 228]}, "seebeck_coefficient_with_scattering_by_density_of_states_microvolt_per_K": {"300 K": [675, 477, 284, 130], "600 K": [766, 568, 370, 178], "900 K": [798, 599, 401, 202]}, "seebeck_coefficient_by_axis_microvolt_per_K": {"a": {"300 K": [730, 532, 336, 151], "600 K": [798, 599, 401, 203], "900 K": [834, 635, 437, 239]}, "b": {"300 K": [724, 525, 329, 143], "600 K": [788, 590, 392, 194], "900 K": [817, 619, 420, 221]}, "c": {"300 K": [null, null, null, null], "600 K": [null, null, null, null], "900 K": [null, null, null, 339]}}, "conductivity_over_relaxation_time_1e18_per_ohm_m_s": {"300 K": [0.017, 0.17, 1.7, 16], "600 K": [0.015, 0.15, 1.5, 15], "900 K": [0.013, 0.13, 1.3, 13]}, "conductivity_over_relaxation_time_by_axis_1e18_per_ohm_m_s": {"a": {"300 K": [0.01, 0.1, 1.0, 10], "600 K": [0.0099, 0.099, 0.98, 9.8], "900 K": [0.009, 0.09, 0.9, 8.8]}, "b": {"300 K": [0.038, 0.38, 3.8, 37], "600 K": [0.035, 0.35, 3.5, 34], "900 K": [0.031, 0.31, 3.0, 29]}, "c": {"300 K": [null, null, null, null], "600 K": [null, null, null, null], "900 K": [null, null, null, 0.75]}}, "fermi_level_below_the_valence_band_top_eV": {"300 K": [-0.15, -0.09, -0.03, 0.05], "600 K": [-0.36, -0.24, -0.12, 0.02], "900 K": [-0.58, -0.4, -0.22, -0.03]}, "conductivity_mass_in_electron_masses": {"300 K": [1.7, 1.7, 1.7, 1.8], "600 K": [1.8, 1.8, 1.8, 1.9], "900 K": [2.1, 2.1, 2.1, 2.2]}, "seebeck_mass_in_electron_masses": {"300 K": [5.8, 5.8, 5.8, 5.7], "600 K": [4.9, 4.9, 4.9, 4.6], "900 K": [4.3, 4.3, 4.2, 4.0]}, "highest_power_factor_over_relaxation_time_1e10_W_per_m_K2_s": {"300 K": 33, "600 K": 57, "900 K": 67}, "doping_at_that_power_factor_per_cm3": {"300 K": 8e+20, "600 K": 1e+21, "900 K": 1e+21}, "seebeck_coefficient_at_that_power_factor_microvolt_per_K": {"300 K": 157, "600 K": 195, "900 K": 228}, "gap_of_these_bands_eV": 4.0}, "structure": {"origin_choice": 2, "cell": {"a": 3.533, "b": 4.077, "c": 8.064}, "sites": [["In", "2a", 0.25, 0.25, 0.1233], ["O", "2b", 0.25, 0.75, 0.0459], ["Cl", "2b", 0.25, 0.75, 0.6535]], "relaxed_in": "r²SCAN+rVV10", "starting_structure": "a calculated one from the Materials Project"}, "ground_state": {"method": "r²SCAN+rVV10", "program": "dft", "energy_above_hull_meV_per_atom": 0, "magnetic_order": "none"}, "notes_on_the_results": {"notes": ["The bands are r²SCAN's, corrected by a fit to HSE06's own levels at 69 k-points. Near the edges the fit misses a point that is left out of it by about 6 meV, on average.", "The bands have a gap of 4.00 eV, against a gap of 3.12 eV in r²SCAN with spin–orbit coupling.", "Within 0.3 eV of their top, the valence bands have maxima at the zone-boundary point k = (0.5, 0.5, 0) (one valley, shared by 2 bands) and at Γ (one valley, 0.28 eV lower). Here k is in the reciprocal axes of the conventional cell. Valleys with a barrier of under 15 meV between them count as one. Where two bands cross, the interpolation can make the crossing look like a valley.", "The sums count the calculated bands' states within 1.2 eV of the band edges, with BoltzTraP2's limit on the Fermi function's argument (fd._FD_XMAX) set to 60. For the second set, our script finds the mean squared velocity at each energy in bins of 0.005 meV, on up to eight randomly shifted k-meshes.", "BoltzTraP2 interpolated the bands from 895 k-points that symmetry leaves distinct, and misses further points near the edges by about 1 meV. The crystal's lattice planes lie up to 8.1 Å apart, so each k-point near a band edge was put on a line of 12 across the zone, at right angles to those planes. As a check, the sums were repeated with lines of half as many, and with a Fourier series that is smoother from one line to the next, each time with other random shifts. That changes the given tables of Seebeck coefficients and conductivities by 5% or less, with a coefficient's size taken as at least 86 μV/K and at most 500. Any that it changes by over 5%, or doesn't give, is null, as is an axis's coefficient wherever its conductivity is. So is any mass or power factor that rests on one, or itself changes by over 10%, or whose best doping isn't settled. The values along an axis are null wherever it conducts under 2% as well as the best, since the fit's errors of a few meV can exceed the bands' own dispersion along it.", "The values without an axis are for grains of all orientations side by side. It can conduct under 5% as well along c as it does at best, so the coefficient there is of little use.", "The highest power factor is sought among the dopings of 10¹⁷ to 10²¹ per cm³ that give the coefficient the carriers' own sign, and leave the Fermi level within 0.5 eV of the gap. At 600 and 900 K it is still rising at one of those limits.", "The remaining notes are on the crystal's structure and ground state.", "Learned potentials relaxed some other structures of this formula and put them higher, and DFT didn't calculate them, so one may still be lower."]}, "run_times": {"this_property": ["r²SCAN single point, 2 runs (6 atoms): 5 s (80 k-points) and 7 s (336 k-points) on 4 vCPUs (AMD EPYC).", "r²SCAN single point with band energies, 4 runs (6 atoms, 80 k-points): from 5 s (bands at 16 k-points) to 9 s (bands at 109 k-points) on 4 vCPUs (AMD EPYC), summing to 25 s.", "r²SCAN+SOC single point with band energies, 3 runs (6 atoms, 80 k-points): from 8 s (bands at 191 k-points) to 13 s (bands at 210 k-points) on 16 vCPUs (AMD EPYC), summing to 30 s.", "r²SCAN+SOC single point with band energies, 3 runs (6 atoms, 80 k-points): from 9 s (bands at 9 k-points) to 11 s (bands at 7 k-points) on 4 vCPUs (AMD EPYC), summing to 31 s.", "Gaussian-process model of a hybrid's correction to the bands, 3 runs: 2 s each on 4 vCPUs (Intel Xeon), summing to 6 s.", "HSE06+SOC single point with band energies, 2 runs (6 atoms, 64 k-points, light settings): 40 s (bands at 20 k-points) and 43 s (bands at 27 k-points) on 16 vCPUs (AMD EPYC).", "r²SCAN+SOC single point with band energies, 2 runs (6 atoms, 80 k-points, bands at 250 k-points): 15 to 17 s each on 16 vCPUs (Intel Xeon).", "BoltzTraP2, band interpolation and Boltzmann transport, 3 runs (6 atoms, 8 bands): from 22 s to 45 s (both of those: 895 irreducible k-points) on 4 vCPUs, summing to 92 s.", "BoltzTraP2, band interpolation and search for valleys (6 atoms, 8 bands, 401 irreducible k-points): 4 s on 4 vCPUs (AMD EPYC).", "Together these used 50 vCPU-minutes."]}}